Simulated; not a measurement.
{"material": "amorphous Si₃₅Ge₃₁Se₃₄", "nominal_atomic_percent": {"Ge": 31.0, "Se": 34.0, "Si": 35.0}, "how_its_cells_were_made": "A learned potential (a NEP) cooled 6 melts of about 100 atoms (starting temperature 1200 K) at 0.7 K/ps, under 0.3 GPa, and another, PET-MAD, annealed them. VASP, in r²SCAN+rVV10 without spin, then relaxed each glass's atoms and volume at 0 K. The melts were cooled under a load, which was chosen to bring six trial glasses near their measured densities. So fast a quench leaves more disorder than a real glass has, and the composition may really crystallise or unmix.", "cell": "Number 6 of 6. One cell's values scatter about the glass's.", "atoms_in_the_cell": {"Ge": 31, "Se": 34, "Si": 35}, "structure": {"method": "A learned potential's quench, last relaxed in r²SCAN+rVV10 by our DFT code.", "cubic_cell_side_angstrom": 13.449, "positions_angstrom": {"Ge": [[7.88, 8.29, 2.63], [0.25, 0.86, 4.37], [11.49, 11.03, 11.0], [9.7, 0.06, 9.62], [9.19, 4.02, 1.65], [6.62, 5.99, 6.33], [10.47, 0.14, 7.26], [8.83, 11.16, 10.2], [11.51, 3.2, 2.19], [11.46, 6.27, 0.08], [8.64, 2.93, 12.92], [12.93, 12.87, 12.06], [11.61, 3.82, 9.55], [11.58, 2.33, 7.54], [1.68, 13.4, 10.86], [7.87, 4.3, 10.85], [9.22, 0.46, 13.33], [4.52, 2.8, 8.07], [10.88, 3.09, 11.82], [6.78, 6.34, 3.86], [3.03, 4.94, 5.22], [10.97, 0.73, 11.61], [6.25, 11.19, 9.02], [9.66, 5.21, 9.32], [12.19, 7.16, 11.32], [4.3, 12.79, 3.8], [0.19, 7.69, 3.78], [0.04, 5.18, 10.4], [0.2, 11.03, 1.93], [9.29, 6.47, 1.44], [8.95, 5.38, 6.96]], "Se": [[4.13, 8.69, 4.52], [5.86, 5.53, 10.16], [2.53, 7.64, 11.82], [1.72, 10.89, 5.48], [5.18, 13.27, 10.12], [7.56, 3.89, 3.58], [11.66, 11.16, 5.03], [5.21, 9.32, 10.42], [6.91, 0.32, 6.7], [3.2, 3.1, 10.04], [4.57, 11.0, 7.17], [10.18, 7.36, 5.96], [8.21, 0.62, 3.73], [0.84, 4.01, 12.36], [3.35, 1.34, 6.51], [7.02, 8.07, 7.46], [10.04, 9.87, 0.5], [6.98, 6.35, 0.22], [9.45, 10.51, 7.76], [3.31, 6.52, 8.35], [5.75, 1.76, 0.97], [2.95, 11.16, 12.84], [12.97, 9.04, 7.92], [8.19, 2.19, 9.31], [9.96, 3.47, 5.78], [13.19, 5.98, 7.17], [8.45, 8.14, 11.11], [5.68, 9.91, 1.36], [2.0, 0.81, 1.03], [2.26, 4.17, 1.72], [7.45, 12.44, 12.62], [0.61, 1.08, 8.9], [8.74, 10.01, 4.19], [1.81, 11.04, 9.59]], "Si": [[1.87, 7.77, 0.58], [13.37, 13.21, 1.0], [12.19, 6.35, 5.16], [13.24, 2.76, 5.8], [12.93, 11.02, 9.11], [4.54, 5.04, 7.06], [12.31, 9.52, 0.76], [2.59, 7.01, 3.96], [13.1, 7.45, 1.42], [6.28, 0.09, 2.52], [5.47, 5.78, 1.88], [4.8, 12.98, 6.16], [12.72, 12.97, 7.9], [4.0, 10.44, 2.9], [0.03, 10.12, 4.1], [9.84, 13.34, 2.23], [1.26, 4.3, 6.71], [12.84, 9.37, 11.96], [3.17, 6.29, 1.82], [6.19, 1.2, 8.69], [3.38, 3.23, 3.55], [10.25, 7.39, 9.92], [9.18, 11.11, 2.24], [0.0, 12.41, 5.78], [11.99, 0.87, 2.57], [1.98, 4.71, 8.96], [2.47, 0.99, 3.31], [12.26, 4.05, 0.01], [2.27, 10.06, 1.3], [10.72, 8.7, 8.03], [5.48, 3.5, 2.45], [11.83, 4.12, 4.45], [7.1, 11.7, 1.31], [6.63, 7.69, 9.73], [1.67, 9.78, 11.56]]}}, "density": {"method": "The volume that VASP's r²SCAN+rVV10 gave after the learned potential's quench.", "known_error": "It was about 4% under the measured density in 32 chalcogenide glasses and films.", "g_per_cm3": 4.04}, "thermal_conductivity": {"method": "Calculated by the harmonic theory of Allen and Feldman, in r²SCAN+rVV10 without spin, by our plane-wave PAW DFT code. That relaxed the cell's atoms again at its volume, to 0.003 eV/Å, and found its force constants by perturbation theory, at 300 eV and Γ. They were interpolated to 4×4×4 wavevectors. The long-ranged forces of the Born charges are left out in this cell, where the filled and empty levels at that k-point, which may be a defect's, lie within 0.5 eV, and the levels there are smeared by 0.05 eV. A mode's diffusivity sums its couplings to the others by the heat flux, and we gave that sum's delta function a Gaussian's standard deviation of 0.58 meV, which is four spacings of the lower half of the modes. The modes have Bose–Einstein statistics, and the structure is frozen at every temperature. Anharmonicity, the long free paths of sound waves, any electrons' heat and a film's interfaces are left out.", "known_error": "It usually reads low, and it failed its check on changes. For about 35 chalcogenide glasses and films at room temperature, it gave a median of about 0.75 of the measured value, and 0.6 to 1.15 for eight in ten. Most bulk selenides read about 0.7, as did Ge₂Sb₂Te₅, the best-measured film, while one laboratory's films and two Te-rich glasses mostly read high. It followed the changes among bulk Ge–Ga–Se glasses, but among like tellurides it did worse than assuming none. Other temperatures are unchecked, and many such glasses soften or crystallise below 600 K.", "at_300_k_w_per_m_k": 0.251, "along_x_y_and_z_at_300_k_w_per_m_k": [0.226, 0.28, 0.246], "by_temperature_w_per_m_k": {"100 K": 0.21, "150 K": 0.232, "200 K": 0.242, "250 K": 0.248, "300 K": 0.251, "400 K": 0.254, "500 K": 0.256, "600 K": 0.257}}, "run_times": ["r²SCAN+rVV10 relaxation, perturbation theory and Allen–Feldman sums in our DFT code (100 atoms): 601 s on 16 vCPUs (AMD EPYC)."]}